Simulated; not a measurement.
{"formula": "Sr2ScNbO6", "space_group": "C2/m", "property": "Bader charges", "method": {"name": "r²SCAN, with Bader's analysis of the density", "program": "our DFT code", "known_error": "In our tests on over 100 crystals, our DFT code's and VASP's mean charges of an element differed by 0.01 e in the median, and by about 0.3 e at most, in perchlorates, where our DFT code's match a calculation with all the electrons."}, "notes": ["A Bader charge is not an oxidation state: in a salt it's usually smaller, and in an alloy it also counts how the atoms share the space.", "Our own script averages the atoms' charges, and gives any maximum of the density on a bond between two like atoms of a non-metal or metalloid to those atoms.", "The remaining notes are on the crystal's structure and ground state.", "In a wide-gap oxide of Ti, V, Nb, Ta, Mo or W, the gap in r²SCAN is typically 0 to 15% below the measured edge of absorption, by our tests."], "values": {"mean_charges_e": {"Sr": 1.63, "Sc": 2.1, "Nb": 2.86, "O": -1.37}, "mean_basin_volumes_Å3": {"Sr": 16.2, "Sc": 8.1, "Nb": 8.7, "O": 13.6}}, "structure": {"cell": {"a": 9.852, "b": 5.699, "c": 5.731, "beta": 125.46}, "sites": [["Sr", "4i", 0.2498, 0, 0.7438], ["Sc", "2a", 0, 0, 0], ["Nb", "2d", 0, 0.5, 0.5], ["O", "4i", 0.2569, 0, 0.1907], ["O", "8j", 0.0355, 0.2555, 0.2926]], "relaxed_in": "r²SCAN", "starting_structure": "a calculated one from the Open Quantum Materials Database"}, "ground_state": {"method": "r²SCAN", "program": "our DFT code", "energy_above_hull_meV_per_atom": 0, "magnetic_order": "none"}, "run_times": {"this_property": ["Our DFT code, r²SCAN single point with Bader charges (10 atoms, 300 k-points): 13 s on 4 vCPUs (AMD EPYC)."]}}